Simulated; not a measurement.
{"formula": "CoNi2PdN", "space_group": "P4/mmm", "property": "magnetocrystalline anisotropy and orbital moments", "method": {"name": "r²SCAN with spin–orbit coupling, in the projected form, by second variation, summed by tetrahedra, without the spins' canting", "program": "dft", "known_error": "On 20 ferromagnetic metals in our tests, given their measured structures and orders, it had the measured easy direction for 16 and the anisotropy constant within a factor of two for 10, but another order can reverse its sign. r²SCAN has no unique form for spins that can tilt. On 60 random magnets with small cells, in the DFT code but with smearing, older PAW data and coarser k-meshes, the spin–orbit part in its multicollinear form, which we trust less, differed from the projected form's by a median of 21%, and had the other sign for 6."}, "notes": ["The anisotropy is for 0 K, and includes the dipolar energy. We haven't tested the orbital moments against measurements.", "The remaining notes are on the crystal's structure and ground state.", "r²SCAN can give a metal moments that are too large, or that the real one lacks, and can choose the wrong order."], "values": {"anisotropy_constant_MJ_per_m3": -1.37, "anisotropy_energy_meV_per_magnetic_atom": -0.15, "easy_plane_at_right_angles_to": "c", "direction_is_clear_of_the_k_point_error": true, "field_that_turns_it_out_of_the_plane_T": 4.9, "spin_magnetisation_T": 0.71, "orbital_moments_μB": {"spins along c": {"Co": 0.083, "Ni": 0.037, "Pd": 0.026, "N": 0.0}, "spins along a": {"Co": 0.05, "Ni": 0.042, "Pd": 0.028, "N": 0.005}}}, "structure": {"cell": {"a": 3.796, "c": 3.741}, "sites": [["Co", "1a", 0, 0, 0], ["Ni", "2e", 0, 0.5, 0.5], ["Pd", "1c", 0.5, 0.5, 0], ["N", "1b", 0, 0, 0.5]], "relaxed_in": "r²SCAN", "starting_structure": "a calculated one from the Alexandria database"}, "ground_state": {"method": "r²SCAN", "program": "dft", "energy_above_hull_meV_per_atom": 1, "magnetic_order": "ferromagnetic"}, "notes_on_the_results": {"notes": ["Spin–orbit coupling is added to the collinear state by second variation. In r²SCAN the spin moments within atomic spheres are Co 1.83, Ni 0.54, Pd 0.23, N 0.10 μB. The magnetic atoms are taken to be those of Co and Ni.", "The spins lie in the plane at right angles to c. Along c they cost 0.154 meV per magnetic atom more, so K = −1.37 MJ/m³, to within about 0.22 from the k-points and how they are summed.", "In meV per magnetic atom, the energy along a less that along c is made of −0.109 from spin–orbit coupling in second variation with smearing, −0.050 from removing the smearing and +0.005 from the dipolar fields between the atoms (without a sample's shape). Half the change in each element's spin–orbit energy is Co +0.072, Ni −0.104, Pd −0.066, N +0.000. That splits what two elements cause together equally between them, and would add up to the first part if second order were exact.", "Orbital moments are means over a site's atoms, projected on orthogonalised (Löwdin) atomic orbitals, in second variation, and positive where parallel to the atom's spin.", "As a magnet it has no easy axis, and so no magnetic hardness.", "The dipolar part is summed over the spin density of the run without spin–orbit coupling. It leaves out each atom's field on itself, taking an atom to be all the points that lie nearest to it. With touching spheres as the atoms, it would be +0.004 meV per magnetic atom, in place of +0.005.", "In its projected form, r²SCAN sees the spin density only along the direction that is being tested, so a tilt of the spins away from that direction has no exchange field. Symmetry lets the spins cant when they lie along some of these directions. The projected form leaves out the energy of that canting, which can exceed the whole anisotropy, and reverse its sign.", "The finest k-mesh has 18,522 points. The directions' energies are summed on it by tetrahedra, which have no smearing but converge more slowly with the k-mesh. The density, the spin and orbital moments and the elements' shares have a Gaussian smearing of 0.1 eV. The PAW data and the cutoff, of 561 eV, are the defaults of the DFT code."]}, "run_times": {"this_property": ["r²SCAN single point (5 atoms, 686 k-points, spin-polarised): 41 s on 4 vCPUs (Intel Xeon).", "NumPy and SciPy, dipolar sum over the spin density: 6 s on 4 vCPUs (Intel Xeon).", "r²SCAN single point with force-theorem magnetic anisotropy, continued from the converged state, 2 runs (5 atoms, 686 k-points, spin-polarised): 3.7 min (5,488-point k-mesh for the non-self-consistent bands) and 5.6 min (18,522-point k-mesh for the non-self-consistent bands) on 4 vCPUs (Intel Xeon).", "Together these used 40 vCPU-minutes."]}}